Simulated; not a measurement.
{"formula": "SeF", "space_group": "P1", "property": "band gap under pressure", "method": {"name": "r²SCAN+rVV10, from cells of slightly less and more volume with the shape and atoms relaxed, at 0 K", "program": "dft", "known_error": "In our tests of r²SCAN on nine mostly stiff crystals without moments, the gap's dE/d ln V was on average 1.0 eV from the measured one and its dE/dP 7 meV per GPa, though a soft crystal's error per GPa can be many times that."}, "notes": ["Its molecules, chains or layers are only weakly bound to one another, so the modulus, and any slope per GPa, is rough.", "The remaining notes are on the crystal's structure and ground state.", "The gap of a halide in r²SCAN+rVV10 is typically 25 to 35% too narrow, by our tests."], "structure": {"cell": {"a": 4.874, "b": 4.861, "c": 7.541, "alpha": 100.57, "beta": 103.21, "gamma": 105.19}, "sites": [["Se", "1a", 0, 0, 0], ["Se", "1a", 0.0069, 0.6572, 0.6195], ["Se", "1a", 0.3664, 0.8581, 0.189], ["Se", "1a", 0.5623, 0.6185, -0.0212], ["F", "1a", 0.131, 0.9684, 0.5235], ["F", "1a", 0.6583, 0.6945, 0.5509], ["F", "1a", 0.8182, 0.3326, 0.6877], ["F", "1a", 0.9585, 0.4286, 0.4031]], "relaxed_in": "r²SCAN+rVV10", "starting_structure": "a calculated one from the Alexandria database"}, "values": {"gap_slope_with_pressure_meV_per_GPa": -238, "gap_slope_with_log_volume_eV": 2.52, "least_direct_gap_slope_with_log_volume_eV": 2.26, "hydrostatic_bulk_modulus_GPa": 10.6}, "ground_state": {"method": "r²SCAN+rVV10", "program": "dft", "energy_above_hull_meV_per_atom": 40, "band_gap_eV": 1.18, "magnetic_order": "none"}, "notes_on_the_results": {"notes": ["With 2% less and more volume (steps of 0.02 in ln V), and the shape and atoms relaxed, the pressure changes by +0.23 and −0.19 GPa, which is a bulk modulus of 10.6 GPa. Each 1% of volume changes a by 0.03%, b by 0.41% and c by 0.40%, and the angles too.", "The r²SCAN+rVV10 gap changes by −51 meV when squeezed and by +50 meV when stretched, so dE/d ln V is 2.52 eV and dE/dP is −238.0 meV per GPa.", "The least direct gap changes by −49 meV when squeezed and by +41 meV when stretched, so its dE/d ln V is 2.26 eV and its dE/dP is −213.3 meV per GPa.", "The remaining notes are on the crystal's structure and ground state.", "Another structure of this formula, one from Alexandria in space group P1 too but with its atoms arranged differently, lies 7 meV per atom below the crystal."]}, "run_times": {"this_property": ["r²SCAN+rVV10 relaxation in a fixed cell, 11 runs (8 atoms, 294 k-points): from 13 s (1 step) to 79 s (8 steps) on 16 vCPUs (AMD EPYC), summing to 7.6 min.", "r²SCAN+rVV10 single point with band energies, 3 runs (8 atoms, 75 k-points): from 8 s (bands at 93 k-points) to 13 s (bands at 119 k-points) on 16 vCPUs (AMD EPYC), summing to 32 s.", "Together these used 2.2 vCPU-hours."]}}